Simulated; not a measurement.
{"formula": "LiNiGeO4", "space_group": "Imma", "property": "a calculation that gave no result", "of": {"calculation": "magnetocrystalline anisotropy", "settings": {"functional": "r2SCAN", "self-consistent": true}}, "method": {"name": "magnetocrystalline anisotropy, for the crystal as relaxed in r²SCAN+U (U = 2.4 eV on Ni)", "program": "dft"}, "notes": ["The remaining notes are on the crystal's structure and ground state.", "In our tests on oxides, the gap in r²SCAN with a U missed measured ones by 0.5 eV on average, and was about as often too wide as too narrow.", "r²SCAN+U can choose the wrong magnetic order, or give one to a crystal that really has none."], "structure": {"cell": {"a": 5.635, "b": 5.635, "c": 8.465}, "sites": [["Li", "4e", 0, 0.25, 0.6191], ["Ni", "4a", 0, 0, 0], ["Ge", "4c", 0.25, 0.25, 0.25], ["O", "8h", 0, 0.0261, 0.2487], ["O", "8i", 0.2237, 0.25, 0.0231]], "relaxed_in": "r²SCAN+U (U = 2.4 eV on Ni)", "starting_structure": "a calculated one, made by putting other elements into a structure from the Materials Project or the Crystallography Open Database and relaxing it with the learned potential PET-OMat"}, "ground_state": {"method": "r²SCAN+U", "program": "dft", "energy_above_hull_meV_per_atom": 7, "magnetic_order": "ferromagnetic"}, "notes_on_the_results": {"notes": ["The anisotropy is not settled, since letting the spins cant changes it by more than their canting explains, as where the runs fill the orbitals in different ways. The finest k-mesh has 125 points, with a smearing of 0.05 eV."]}, "run_times": {"this_calculation": ["r²SCAN single point with force-theorem magnetic anisotropy, stopped by an error (14 atoms, 5×5×5 k-mesh, spin-polarised): 34 s on 16 vCPUs (Intel Xeon).", "r²SCAN single point (14 atoms, 5×5×5 k-mesh, spin-polarised): 39 s on 4 vCPUs (Intel Xeon).", "pymatgen, Ewald sums of magnetic dipoles: 1 s on 4 vCPUs (AMD EPYC).", "r²SCAN+SOC single point, 6 runs (14 atoms, 5×5×5 k-mesh): 42 s to 6.6 min each on 16 vCPUs (Intel Xeon), summing to 14 min.", "Together these used 3.8 vCPU-hours."]}}